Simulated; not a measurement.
{"formula": "Ag2CuSbS4", "space_group": "I-42m", "property": "relaxed structure and formation energy", "method": {"name": "r²SCAN", "program": "dft", "known_error": "On compounds other than oxides and halides in our tests, it missed measured formation enthalpies by 0.06 eV per atom and volumes by 1.6% on average. Its competing phases and elements may have used one too. Put on one zero, their energies agreed within 0.13 meV per atom in nine of ten, but about one magnetic run in fifty ended in another state."}, "notes": ["A learned potential took the relaxation's first steps, and DFT finished it. No distortion of lower symmetry was looked for, except any that an order of spins or orbitals brings, so the crystal may be unstable against one.", "The values with spin–orbit coupling rest on a further run, with no atom moved. All the others leave it out.", "The hull is built from a list of measured and predicted phases of these elements, in the same method. Most of those were relaxed by a learned potential and then loosely by DFT, which in a few left the potential's cell as it was.", "In our tests the cohesive energies of 22 transition metals missed by 0.4 eV per atom on average, and a compound carries its elements' errors in proportion.", "The formation energy is relative to fcc Ag, fcc Cu, rhombohedral Sb and orthorhombic S₈.", "Our list of phases has no other structure of this formula, so none was compared.", "r²SCAN puts Cu's and Ag's filled d levels too high, so such a compound's gap is typically 0.6 to 1.1 eV too narrow, and can close."], "caution": "Some of these results are doubtful; see the notes after them.", "structure": {"cell": {"a": 5.452, "c": 12.05}, "sites": [["Ag", "4d", 0, 0.5, 0.25], ["Cu", "2a", 0, 0, 0], ["Sb", "2b", 0, 0, 0.5], ["S", "8i", 0.2422, 0.2422, 0.1125]], "relaxed_in": "r²SCAN", "before_relaxation": {"source": "a calculated one from the Alexandria database", "space_group": "I-42m", "cell": {"a": 5.527, "c": 12.075}, "sites": [["Ag", "4d", 0, 0.5, 0.25], ["Cu", "2a", 0, 0, 0], ["Sb", "2b", 0, 0, 0.5], ["S", "8i", 0.2411, 0.2411, 0.1133]]}}, "values": {"formation_energy_eV_per_atom": -0.203, "energy_above_hull_meV_per_atom": 33, "cohesive_energy_eV_per_atom": 3.2, "band_gap_eV": 0.0, "states_at_fermi_level_per_eV_per_atom": 0.004, "unenhanced_sommerfeld_coefficient_mJ_per_K2_per_mol_of_atoms": 0.008, "density_g_per_cm3": 4.91, "volume_Å3_per_atom": 22.38, "magnetic_order": "none", "formation_energy_with_spin_orbit_eV_per_atom": -0.2, "band_gap_with_spin_orbit_eV": 0.0, "states_at_fermi_level_with_spin_orbit_per_eV_per_atom": 0.004, "dimensions_of_bonding": 3, "is_polar": false, "nearest_neighbours_Å": {"Cu–S": 2.31, "Sb–S": 2.41, "Ag–S": 2.54}, "neighbours": {"Ag": "4 S at 2.54 Å [AgS₄ tetrahedron, angles 99 to 115°]", "Cu": "4 S at 2.31 Å [CuS₄ tetrahedron]", "Sb": "4 S at 2.41 Å [SbS₄ tetrahedron]", "S": "1 Cu at 2.31 Å, 1 Sb at 2.41 Å and 2 Ag at 2.54 Å"}, "shortest_distances_of_other_pairs_Å": {"Ag–Ag": 3.85, "Cu–Sb": 3.85}, "lowest_mixture_of_other_formulas": [{"formula": "Ag3SbS3", "space_group": "P2_1/c", "share_of_atoms": 0.389, "formation_energy_eV_per_atom": -0.218, "structure_is_from": "the Materials Project"}, {"formula": "Cu9Sb4S12", "space_group": "R3", "share_of_atoms": 0.347, "formation_energy_eV_per_atom": -0.347, "structure_is_by_analogy": true}, {"formula": "AgS2", "space_group": "Pa-3", "share_of_atoms": 0.208, "formation_energy_eV_per_atom": -0.08, "structure_is_by_analogy": true}, {"formula": "AgSbS2", "space_group": "C2/c", "share_of_atoms": 0.056, "formation_energy_eV_per_atom": -0.264, "structure_is_from": "the Materials Project"}], "energy_above_that_mixture_meV_per_atom": 33}, "notes_on_the_results": {"notes": ["The states at the Fermi level are averaged over about 0.1 eV. The mesh of k-points doesn't resolve so few, so they and the Sommerfeld coefficient are only rough.", "Through its 4 S, Ag shares corners with 4 Ag (Ag–S–Ag 99°), 4 Cu and 4 Sb. Through its 4 S, Cu shares corners with 8 Ag and 4 Sb. Through its 4 S, Sb shares corners with 8 Ag and 4 Cu.", "No lower state came from starting with parallel spins.", "Any gap is under 0.05 eV, as the valence and conduction bands touch or nearly do. They are at most 0.04 eV apart.", "With spin–orbit coupling any gap is at most 0.02 eV."]}, "run_times": {"relaxation_and_ground_state": ["The learned potential PET-MAD, first guess at the structure, which DFT may not use (8 atoms): 12 s on 4 vCPUs (AMD EPYC).", "r²SCAN single point, 5 runs (8 atoms): from 6 s (200 k-points, light settings) to 18 s (200 k-points, spin-polarised, light settings) on 4 vCPUs, summing to 62 s.", "r²SCAN relaxation (8 atoms, 200 k-points, 5 steps): 7 s on 16 vCPUs (AMD EPYC).", "r²SCAN single point with band energies, 3 runs (8 atoms, 245 k-points): from 8 s (bands at 17 k-points) to 58 s (bands at 391 k-points) on 4 vCPUs, summing to 1.9 min.", "r²SCAN single point with density of states (8 atoms, 147 k-points, 1,176-point k-mesh for the density of states): 28 s on 4 vCPUs (Intel Xeon 6975P-C).", "r²SCAN+SOC single point with density of states (8 atoms, 147 k-points, 1,176-point k-mesh for the density of states): 40 s on 16 vCPUs (AMD EPYC).", "r²SCAN+SOC single point with band energies (8 atoms, 147 k-points, bands at 9 k-points): 39 s on 4 vCPUs (Intel Xeon Platinum 8259CL).", "Together these used 30 vCPU-minutes."]}}